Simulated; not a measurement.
{"formula": "HfMo2O8", "space_group": "P-3m1", "property": "band gap under pressure", "method": {"name": "r²SCAN+rVV10, from cells of slightly less and more volume with the shape and atoms relaxed, at 0 K", "program": "dft", "known_error": "In our tests of r²SCAN on nine mostly stiff crystals without moments, the gap's dE/d ln V was on average 1.0 eV from the measured one and its dE/dP 7 meV per GPa, though a soft crystal's error per GPa can be many times that."}, "notes": ["Its molecules, chains or layers are only weakly bound to one another, so the modulus, and any slope per GPa, is rough.", "The slopes leave out spin–orbit coupling, which can change them.", "The remaining notes are on the crystal's structure and ground state.", "In a wide-gap oxide of Ti, V, Nb, Ta, Mo or W, the gap in r²SCAN+rVV10 is typically 0 to 15% below the measured edge of absorption, by our tests."], "caution": "Some of these results are doubtful; see the notes after them.", "values": {"gap_slope_with_pressure_meV_per_GPa": -3.9, "gap_slope_with_log_volume_eV": 0.03, "least_direct_gap_slope_with_log_volume_eV": 0.25, "hydrostatic_bulk_modulus_GPa": 8.6}, "structure": {"cell": {"a": 5.878, "c": 5.637}, "sites": [["Hf", "1a", 0, 0, 0], ["Mo", "2d", "1/3", "2/3", 0.3065], ["O", "2d", "1/3", "2/3", 0.6082], ["O", "6i", 0.1669, 0.8331, 0.2066]], "relaxed_in": "r²SCAN+rVV10", "starting_structure": "a calculated one from the Open Quantum Materials Database"}, "ground_state": {"method": "r²SCAN+rVV10", "program": "dft", "energy_above_hull_meV_per_atom": 27, "band_gap_eV": 3.76, "band_gap_with_spin_orbit_eV": 3.69, "magnetic_order": "none"}, "notes_on_the_results": {"notes": ["With 2% less and more volume (steps of 0.02 in ln V), and the shape and atoms relaxed, the pressure changes by +0.14 and −0.20 GPa, which is a bulk modulus of 8.6 GPa. Each 1% of volume changes a by −0.10% and c by 1.21%.", "The r²SCAN+rVV10 gap changes by 0 meV when squeezed and by +1 meV when stretched, so dE/d ln V is 0.03 eV and dE/dP is −3.9 meV per GPa.", "The least direct gap changes by −5 meV when squeezed and by +5 meV when stretched, so its dE/d ln V is 0.25 eV and its dE/dP is −29.4 meV per GPa.", "Its elastic constants didn't settle whether the structure is mechanically stable, and these results are for it with its symmetry kept.", "A slope of under 1 eV in the volume is within the method's error, so even its sign is unsure.", "The remaining notes are on the crystal's structure and ground state.", "The crystal lies 27 meV per atom above another structure of this formula, one from the Materials Project in space group C2/c."]}, "run_times": {"this_property": ["r²SCAN+rVV10 relaxation in a fixed cell, 5 runs (11 atoms, 336 k-points): from 8 s (1 step) to 17 s (5 steps) on 16 vCPUs (AMD EPYC), summing to 66 s.", "r²SCAN+rVV10 single point with band energies, 3 runs (11 atoms, 4×4×4 k-mesh, bands at 52 k-points): 15 to 17 s each on 4 vCPUs (AMD EPYC), summing to 47 s.", "Together these used 21 vCPU-minutes."]}}